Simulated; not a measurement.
{"material": "amorphous SiO₂/largely crystalline HfO₂ with an oxide layer of 50% Al and 50% Hg", "family": "dipole layers between amorphous silica and largely crystalline hafnia", "design": {"dopant": "Hg", "codopant": "Al", "share": 50}, "added_cations_1e14_per_cm2": {"Al": 3.63, "Hg": 3.63}, "method": "Learned potentials made this structure. NEP89 quenched the two films, and PET-MAD relaxed them, and then, with every mass set to 25 u, melted the middle of the stack at 5000 K, held it at 3200 K for 4.5 ps, cooled it to 1400 K in 9 ps and then to 100 K, and relaxed it. r²SCAN at 500 eV (PAW, Γ point, dipole correction) then relaxed it for up to 12 steps, towards 0.12 eV/Å. Atoms tagged 0 stayed where the potentials put them, and those tagged 2 moved as one body. The undoped stacks' and crystalline oxides' values were calculated beforehand in the DFT code, with the same PAW files. A threshold shift is the vacuum step of a blank, which is the same stack with a layer of HfO₂, less this stack's.", "check_against_measurements": "This method missed its check: for six elements, differences between mean shifts were 0.32 V off, where 0.25 was allowed and predicting no change gives 0.44. That supports a large change's direction, and not its size. The other quantities are unchecked. Measured with Al alone, in other stacks: +40 mV for each 10¹⁴/cm² (Suarez-Segovia et al., IEEE Electron Device Letters), and +0.12 V for 0.56 nm of its oxide (Zheng et al., IEEE Transactions on Electron Devices, 2022). No measured shift was compared for Hg.", "limits": "There is no silicon channel, gate metal or fixed charge, and the layer was put at the interface by hand. The potentials have no explicit long-range electrostatics. PET-MAD's energies favour large dipoles more than r²SCAN's do, so it probably exaggerates differences between layers. The slab's free faces can set its gap. The melt's height is fixed by an assumed volume for each oxide, which the added thickness mostly repeats.", "note": "This is one small glass. Its step scatters from glass to glass by 0.6 to 1.2 V, depending on the layer, so only the mean of many is a prediction. A state's shares are as the DFT code divides it among the atoms, and another division would give other shares.", "zero_of_the_shifts": "The blank only adds HfO₂ to HfO₂, which should shift nothing, yet its vacuum step lies 0.26 ± 0.05 V from that of the stack with no layer, for an unknown cause. So the zero of these shifts is unsure by about that much, and those from the blank were mostly more negative than the measured ones.", "threshold_shift_of_all_cells_V": {"mean": -0.323, "standard_error": 0.075, "cells": 103, "mean_from_the_stack_with_no_layer": -0.052}, "r2SCAN": {"vacuum_step_hafnia_less_silica_eV": -0.472, "slab_gap_eV": 1.387, "highest_filled_state_shares": {"O": 0.95, "Si": 0.0, "Hf": 0.05, "Hg": 0.0, "Al": 0.0}, "lowest_empty_state_shares": {"O": 0.49, "Si": 0.03, "Hf": 0.01, "Hg": 0.46, "Al": 0.0}, "threshold_shift_V": -1.168, "largest_force_left_eV_per_angstrom": 0.098, "dopants": {"Al": {"effective_coordination_number": 4.37, "oxygen_bond_angstrom": 1.807, "share_of_its_oxygens_on_Si": 0.22, "share_of_its_oxygens_on_Hf": 0.83}, "Hg": {"effective_coordination_number": 2.48, "oxygen_bond_angstrom": 2.129, "share_of_its_oxygens_on_Si": 0.5, "share_of_its_oxygens_on_Hf": 0.6}}, "Si_O_Si_bridges": 41, "oxygens_on_one_Si": 14, "O_O_bonds": 0}, "HSE06_on_that_structure": {"vacuum_step_hafnia_less_silica_eV": -0.502, "slab_gap_eV": 2.419}, "structure_from_the_learned_potentials": {"cell_angstrom": [10.5, 10.5, 29.0], "elements": "O O Si O Si O Si O O O O Si O Si O O Si O O O O O O Si O O O O Si O O O Si Si Si O O Si O O Si O Si O O Si Si O O Si O Si Si O Si Si O O O O O O O O O O O Si O O Si Si O O Hf Hf O O O Hf Hf O O O O Hf Hf O Hf O Hf Hf O O O O O O O Hf Hf O O O O O O O O O Hf Hf O O O Hf Hf O O Hf O Hf O O O O Hf O Hf Hf O Hf Hf O O O O O Hf O Hf O O O Hg O Al O O O Hg Al O O Hg O O Hg Al O O Al", "tags": "000011001110110101010000001100001000010110110011101011110100011001001010111221221112122122212111212211112111122112121222212221112221122212121221111111111111111111", "positions_angstrom": [[2.664, 7.051, 7.64], [5.564, 3.476, 8.111], [6.219, 0.589, 7.141], [2.446, 10.055, 9.051], [4.054, 4.487, 11.82], [8.886, 1.254, 10.183], [6.163, 3.412, 6.611], [1.375, 8.033, 5.607], [4.946, 10.489, 13.125], [6.774, 6.638, 10.214], [9.397, 8.046, 12.148], [8.824, 4.387, 7.429], [4.145, 7.118, 9.978], [4.531, 10.45, 14.726], [7.292, 1.156, 8.253], [0.244, 5.885, 11.882], [5.41, 6.345, 6.117], [5.62, 8.371, 11.786], [6.736, 7.254, 5.808], [0.362, 10.318, 10.331], [0.376, 8.959, 7.859], [8.032, 5.595, 8.109], [9.531, 3.603, 8.669], [0.558, 3.048, 8.691], [3.46, 4.846, 8.69], [6.916, 9.828, 6.407], [5.187, 5.69, 11.966], [6.906, 2.798, 10.594], [0.179, 8.973, 6.26], [4.008, 6.889, 5.423], [3.392, 2.081, 8.712], [5.607, 4.732, 5.794], [1.62, 5.849, 12.763], [7.649, 8.38, 6.599], [3.836, 6.4, 8.567], [9.908, 4.815, 6.288], [5.872, 1.86, 6.144], [10.371, 1.289, 10.721], [5.21, 6.528, 7.716], [1.041, 7.958, 10.282], [6.29, 4.758, 15.713], [7.77, 8.082, 8.209], [5.413, 6.994, 10.995], [9.344, 6.756, 9.878], [9.162, 8.438, 5.961], [3.307, 0.58, 8.089], [7.94, 6.794, 9.135], [6.467, 0.192, 10.768], [1.509, 4.769, 13.968], [0.934, 4.253, 6.183], [2.678, 5.307, 11.674], [4.21, 3.451, 8.975], [7.314, 1.362, 9.935], [2.44, 10.061, 19.335], [1.056, 9.28, 9.309], [6.119, 9.884, 12.156], [0.987, 2.714, 5.561], [4.408, 3.553, 10.564], [1.383, 4.032, 7.712], [1.86, 5.415, 5.55], [4.829, 0.07, 7.837], [0.785, 2.583, 10.232], [6.688, 6.233, 16.324], [2.594, 0.757, 6.634], [7.766, 3.491, 6.629], [6.517, 3.598, 16.783], [0.278, 0.039, 5.754], [2.464, 6.873, 6.02], [7.398, 9.849, 13.137], [0.528, 1.597, 7.943], [10.296, 7.225, 11.063], [1.073, 1.298, 6.413], [2.559, 7.432, 19.5], [8.249, 8.419, 15.299], [3.393, 5.592, 19.615], [2.652, 8.689, 23.156], [1.182, 8.692, 21.762], [10.288, 10.462, 19.946], [9.152, 8.7, 21.555], [2.654, 1.687, 23.155], [5.965, 10.322, 17.992], [7.413, 1.169, 18.562], [5.137, 6.788, 19.981], [1.506, 10.44, 23.577], [7.892, 6.487, 18.719], [2.653, 5.185, 23.153], [0.07, 3.438, 22.04], [4.675, 4.771, 15.3], [7.906, 5.191, 23.14], [3.951, 6.938, 23.526], [5.316, 6.94, 22.05], [10.408, 1.282, 15.808], [3.95, 10.438, 23.531], [1.42, 1.997, 14.679], [9.881, 3.52, 15.491], [4.723, 8.657, 18.097], [9.153, 1.69, 21.558], [4.898, 1.601, 17.877], [1.185, 5.188, 21.757], [5.314, 10.439, 22.053], [9.266, 5.156, 19.429], [2.779, 3.67, 19.343], [2.366, 4.08, 16.396], [10.009, 5.588, 17.559], [3.898, 8.693, 21.57], [4.022, 3.476, 13.044], [7.295, 8.733, 17.732], [10.458, 6.902, 19.968], [3.428, 9.292, 15.002], [6.428, 8.691, 21.757], [5.317, 3.439, 22.05], [6.04, 7.071, 18.159], [10.377, 3.443, 19.942], [6.43, 1.688, 21.763], [5.332, 3.174, 19.832], [0.071, 6.94, 22.039], [0.807, 8.768, 19.381], [9.203, 6.943, 23.508], [6.76, 10.438, 23.575], [7.905, 8.691, 23.142], [9.156, 5.192, 21.555], [0.573, 5.089, 15.957], [1.506, 3.44, 23.577], [9.201, 10.442, 23.518], [3.902, 1.686, 21.569], [0.578, 9.88, 15.175], [9.298, 1.771, 19.353], [4.398, 5.71, 17.873], [7.908, 1.688, 23.146], [0.068, 10.442, 22.043], [3.95, 3.435, 23.526], [1.742, 8.23, 15.079], [3.738, 1.94, 19.464], [6.43, 5.191, 21.756], [6.761, 3.443, 23.571], [1.508, 6.937, 23.571], [1.898, 7.348, 13.32], [9.201, 3.441, 23.511], [8.934, 7.484, 17.021], [3.902, 5.186, 21.57], [3.066, 3.031, 14.734], [1.184, 1.691, 21.761], [6.762, 6.942, 23.57], [5.045, 10.377, 19.9], [9.955, 9.788, 13.247], [2.282, 6.651, 16.195], [3.51, 5.435, 16.428], [4.065, 1.426, 15.129], [10.371, 1.36, 12.332], [10.439, 8.553, 17.622], [10.0, 3.087, 13.442], [7.514, 9.96, 14.901], [10.3, 6.838, 15.283], [8.022, 3.546, 19.09], [7.01, 3.578, 12.456], [10.361, 1.57, 17.699], [8.64, 0.772, 15.128], [8.334, 6.714, 13.854], [6.502, 2.824, 18.404], [5.901, 10.186, 15.669], [7.174, 4.712, 14.235], [3.768, 8.916, 19.651]]}, "structure_after_r2SCAN": {"cell_angstrom": [10.5, 10.5, 29.0], "elements": "O O Si O Si O Si O O O O Si O Si O O Si O O O O O O Si O O O O Si O O O Si Si Si O O Si O O Si O Si O O Si Si O O Si O Si Si O Si Si O O O O O O O O O O O Si O O Si Si O O Hf Hf O O O Hf Hf O O O O Hf Hf O Hf O Hf Hf O O O O O O O Hf Hf O O O O O O O O O Hf Hf O O O Hf Hf O O Hf O Hf O O O O Hf O Hf Hf O Hf Hf O O O O O Hf O Hf O O O Hg O Al O O O Hg Al O O Hg O O Hg Al O O Al", "tags": "000011001110110101010000001100001000010110110011101011110100011001001010111221221112122122212111212211112111122112121222212221112221122212121221111111111111111111", "positions_angstrom": [[2.664, 7.051, 7.64], [5.564, 3.476, 8.111], [6.219, 0.589, 7.141], [2.446, 10.055, 9.051], [4.206, 4.498, 11.809], [8.961, 1.25, 10.104], [6.163, 3.412, 6.611], [1.375, 8.033, 5.607], [5.166, 10.449, 13.208], [6.863, 6.642, 10.222], [9.533, 8.199, 11.959], [8.824, 4.387, 7.429], [4.214, 7.117, 9.97], [4.911, 10.344, 14.836], [7.292, 1.156, 8.253], [0.41, 6.009, 11.936], [5.41, 6.345, 6.117], [5.739, 8.385, 11.773], [6.736, 7.254, 5.808], [0.407, 10.295, 10.369], [0.376, 8.959, 7.859], [8.032, 5.595, 8.109], [9.531, 3.603, 8.669], [0.558, 3.048, 8.691], [3.46, 4.846, 8.69], [6.916, 9.828, 6.407], [5.313, 5.712, 11.953], [6.988, 2.812, 10.515], [0.179, 8.973, 6.26], [4.008, 6.889, 5.423], [3.392, 2.081, 8.712], [5.607, 4.732, 5.794], [1.824, 5.926, 12.769], [7.649, 8.38, 6.599], [3.836, 6.4, 8.567], [9.908, 4.815, 6.288], [5.872, 1.86, 6.144], [10.408, 1.276, 10.742], [5.21, 6.528, 7.716], [1.155, 7.923, 10.193], [6.822, 4.691, 15.624], [7.77, 8.082, 8.209], [5.497, 7.019, 10.981], [9.43, 6.693, 9.862], [9.162, 8.438, 5.961], [3.307, 0.58, 8.089], [8.01, 6.797, 9.134], [6.571, 0.21, 10.802], [1.721, 4.774, 13.899], [0.934, 4.253, 6.183], [2.821, 5.305, 11.655], [4.21, 3.451, 8.975], [7.386, 1.346, 9.92], [3.214, 10.114, 19.232], [1.069, 9.286, 9.301], [6.305, 9.865, 12.189], [0.987, 2.714, 5.561], [4.485, 3.553, 10.544], [1.383, 4.032, 7.712], [1.86, 5.415, 5.55], [4.829, 0.07, 7.837], [0.812, 2.578, 10.224], [7.21, 6.204, 16.139], [2.594, 0.757, 6.634], [7.766, 3.491, 6.629], [7.221, 3.593, 16.692], [0.278, 0.039, 5.754], [2.464, 6.873, 6.02], [7.621, 9.808, 13.102], [0.528, 1.597, 7.943], [10.41, 7.24, 11.0], [1.073, 1.298, 6.413], [3.321, 7.49, 19.424], [8.789, 8.402, 15.173], [4.123, 5.627, 19.533], [3.441, 8.73, 23.039], [1.97, 8.734, 21.646], [11.06, 10.476, 19.805], [9.941, 8.742, 21.438], [3.443, 1.729, 23.039], [6.718, 10.35, 17.911], [8.169, 1.18, 18.5], [5.903, 6.762, 19.845], [2.295, 10.482, 23.46], [8.569, 6.495, 18.546], [3.442, 5.227, 23.037], [0.858, 3.48, 21.924], [5.219, 4.62, 15.259], [8.695, 5.232, 23.023], [4.74, 6.979, 23.409], [6.105, 6.981, 21.933], [10.806, 1.297, 15.699], [4.738, 10.48, 23.414], [1.801, 1.973, 14.484], [10.323, 3.468, 15.499], [5.469, 8.683, 18.031], [9.942, 1.731, 21.441], [5.678, 1.635, 17.797], [1.973, 5.229, 21.64], [6.102, 10.481, 21.936], [9.939, 5.169, 19.35], [3.537, 3.703, 19.23], [2.875, 3.976, 16.311], [10.7, 5.63, 17.535], [4.687, 8.735, 21.453], [4.305, 3.473, 13.016], [8.045, 8.758, 17.606], [11.189, 6.99, 19.823], [3.838, 9.187, 15.186], [7.217, 8.732, 21.64], [6.106, 3.48, 21.933], [6.704, 7.068, 18.004], [11.115, 3.488, 19.81], [7.219, 1.729, 21.647], [6.089, 3.213, 19.735], [0.86, 6.981, 21.922], [1.591, 8.802, 19.244], [9.992, 6.984, 23.391], [7.549, 10.479, 23.458], [8.694, 8.732, 23.025], [9.945, 5.233, 21.438], [1.093, 5.008, 15.899], [2.295, 3.481, 23.46], [9.99, 10.484, 23.402], [4.691, 1.728, 21.453], [1.013, 9.914, 14.987], [10.038, 1.796, 19.266], [5.024, 5.732, 17.735], [8.696, 1.73, 23.029], [0.857, 10.484, 21.926], [4.739, 3.476, 23.409], [2.115, 8.185, 15.252], [4.49, 1.976, 19.366], [7.219, 5.232, 21.639], [7.55, 3.484, 23.454], [2.297, 6.978, 23.454], [2.212, 7.366, 13.398], [9.99, 3.482, 23.394], [9.67, 7.515, 16.969], [4.691, 5.227, 21.453], [3.479, 2.867, 14.706], [1.973, 1.732, 21.644], [7.551, 6.983, 23.453], [5.816, 10.411, 19.798], [10.51, 9.453, 13.24], [2.807, 6.494, 16.113], [4.057, 5.313, 16.366], [4.434, 1.308, 15.291], [10.338, 1.356, 12.339], [11.382, 8.507, 17.344], [10.304, 3.091, 13.423], [7.939, 9.927, 14.818], [10.762, 6.795, 15.288], [8.745, 3.565, 18.986], [7.24, 3.586, 12.339], [11.024, 1.537, 17.57], [8.998, 0.734, 15.217], [8.504, 6.727, 13.908], [7.23, 2.817, 18.313], [6.355, 10.102, 15.652], [7.631, 4.66, 14.083], [4.527, 8.97, 19.568]]}, "run_times": ["melt and quench of 2 cells with the learned potential PET-MAD, 64 runs (162 atoms): 2,296 to 6,358 s each on 4 vCPUs (AMD EPYC, Intel Xeon).", "r²SCAN relaxation, 126 runs (162 atoms): 115 to 1,462 s each on 16 vCPUs (AMD EPYC, Intel Xeon).", "HSE06 single point, 4 runs (162 atoms): 617 to 666 s each on 16 vCPUs (AMD EPYC)."]}